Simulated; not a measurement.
{"formula": "K3Ca2USe6", "space_group": "C2/m", "property": "Bader charges", "method": {"name": "r²SCAN+rVV10, with Bader's analysis of the density", "program": "our DFT code", "known_error": "In our tests on over 100 crystals, our DFT code's and VASP's mean charges of an element differed by 0.01 e in the median, and by about 0.3 e at most, in perchlorates, where our DFT code's match a calculation with all the electrons."}, "notes": ["A Bader charge is not an oxidation state: in a salt it's usually smaller, and in an alloy it also counts how the atoms share the space.", "Our own script averages the atoms' charges, and gives any maximum of the density on a bond between two like atoms of a non-metal or metalloid to those atoms.", "The values leave out spin–orbit coupling.", "The remaining notes are on the crystal's structure and ground state.", "A partly filled 5f shell has several states in r²SCAN, and a calculation can end in one that is up to 0.1 eV per atom above the lowest, with another gap and another ranking of the magnetic orders.", "The ground state's moments on uranium are the spins alone, without the orbital moments that spin–orbit coupling brings. The real moments on uranium, and their order, may be quite different, or they may vanish.", "r²SCAN puts the filled 5f levels of uranium too high and the empty ones too low, so the real gap may be much wider than r²SCAN's.", "With spin–orbit coupling a gap in r²SCAN+rVV10 is usually too narrow, so it needn't be nearer the real one than the gap without.", "r²SCAN+rVV10 can choose the wrong magnetic order, or give one to a crystal that really has none."], "caution": "The crystal's structure or ground state is in some doubt; see the notes after the results.", "structure": {"cell": {"a": 7.324, "b": 12.678, "c": 7.903, "beta": 107.99}, "sites": [["K", "2a", 0, 0, 0], ["K", "4g", 0, 0.3279, 0], ["Ca", "4h", 0, 0.1661, 0.5], ["U", "2d", 0, 0.5, 0.5], ["Se", "4i", 0.2569, 0, 0.7086], ["Se", "8j", 0.2262, 0.3429, 0.7074]], "relaxed_in": "r²SCAN+rVV10", "starting_structure": "a calculated one from the Alexandria database"}, "values": {"mean_charges_e": {"K": 0.8, "Ca": 1.5, "U": 2.05, "Se": -1.24}, "mean_basin_volumes_Å3": {"K": 21.5, "Ca": 14.0, "U": 19.8, "Se": 39.5}}, "ground_state": {"method": "r²SCAN+rVV10", "program": "our DFT code", "energy_above_hull_meV_per_atom": 0, "magnetic_order": "antiferromagnetic"}, "notes_on_the_results": {"notes": ["The remaining notes are on the crystal's structure and ground state.", "The spins lie 7.3 Å or more apart and hardly couple, so they would be paramagnetic at all but the lowest temperatures.", "The ground state's band edges weren't searched for again with spin–orbit coupling, so its gap with that may be too wide."]}, "run_times": {"this_property": ["Our DFT code, r²SCAN+rVV10 single point with Bader charges (24 atoms, 90 k-points, spin-polarised): 2.4 min on 16 vCPUs (AMD EPYC)."]}}